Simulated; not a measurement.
{"material": "amorphous B₀.₈Y₀.₂O₁.₅ on 4H-SiC", "family": "amorphous insulators on GaN and silicon carbide", "design": {"channel": "4H-SiC", "host": "B", "guest": "Y", "share": 0.2, "nitrogen": 0}, "what": "one periodic stack of amorphous B₀.₈Y₀.₂O₁.₅ and 4H-SiC(0001), with two interfaces", "formula": "Y9B37C120H24O81Si120", "method": "Quenched from the melt with the learned potential PET-MAD, and partly relaxed in r²SCAN with the channel's inner planes held. The barriers use this stack's line-up, HSE06 edges for the channel, and dielectric-dependent PBE0 edges for the vibrating glass. The channel is two mirrored halves, whose backs are capped with hydrogen and face each other across a gap.", "check_against_measurements": {"summary": "Barriers for holes were compared with 18 photoemission values from three groups, mostly of simple oxides on GaN. A change of insulator within one group's values was 0.63 eV off, against 1.03 eV for predicting no change, but among the metal oxides alone it was hardly better than predicting no change. Barriers for electrons failed the same check (1.6 eV off, no better than no change), and oxynitrides, the interface's own dipole and the other properties are unchecked.", "properties": {"barrier for holes": {"bar": "missed, with an error in a change of 0.63 eV, where 0.5 was allowed and predicting no change gives 1.03", "least_change_taken_as_resolved": "0.65 eV"}}, "failed": {"barrier for electrons": "an error in a change of 1.63 eV, against a bar of 0.50 and 1.60 for predicting no change"}}, "known_limit": "Against 12 measured cases on GaN and SiC, ten of this method's conduction edges were within about 0.8 eV, as often high as low. MgO's was about 3 eV too low, and that of an oxide of Al and Ti 1.5 eV too high. So a change in the barrier for electrons between insulators was no better than predicting none.", "caveats": ["By our own rule, a cell is partly crystallised if its cations' strongest Bragg peak is over half a perfect crystal's. Glassy ones have 0.15 to 0.4 of it, and some lie between.", "The hybrid's gaps of these glasses can miss those of real films by about 2 eV either way. Silica's is 9.9 eV against a measured 8.9 (Afanas'ev and Stesmans, 2000), and MgO's barriers on GaN are 2.3 eV for holes and 0.1 for electrons, against a measured 1.2 and 2.8 (Supardan and colleagues, 2019)."], "quench_ps": 13.8, "partly_crystallised": false, "strongest_bragg_peak_of_the_cations": 0.13, "barriers_ev": {"electrons": 2.95, "holes": 2.346}, "r2scan_gap_at_one_k_point_ev": 2.655, "largest_force_left_ev_angstrom": 0.271, "structure_from_learned_potential": {"lattice_angstrom": [[9.228, 5.328, 0.0], [-9.228, 5.328, 0.0], [0.0, 0.0, 48.056]], "sites_fractional": [["Si", 0.9992, 0.5023, 0.5695], ["Si", 0.1589, 0.8279, 0.5692], ["Si", 0.9988, 0.0017, 0.5697], ["Si", 0.1587, 0.3346, 0.5728], ["Si", 0.3316, 0.6695, 0.569], ["Si", 0.331, 0.1727, 0.5694], ["Si", 0.493, 0.4933, 0.5707], ["Si", 0.6625, 0.8317, 0.5715], ["Si", 0.4915, 0.9964, 0.5669], ["Si", 0.6601, 0.3303, 0.5711], ["Si", 0.8279, 0.6667, 0.5705], ["Si", 0.8267, 0.1673, 0.5728], ["C", 0.1647, 0.6662, 0.556], ["C", 0.3247, 0.9996, 0.5573], ["C", 0.1629, 0.1698, 0.5574], ["C", 0.3287, 0.4998, 0.5583], ["C", 0.4991, 0.8327, 0.5561], ["C", 0.4981, 0.3335, 0.5559], ["C", 0.6602, 0.6645, 0.5582], ["C", 0.8292, 0.9999, 0.5588], ["C", 0.6613, 0.1641, 0.5573], ["C", 0.83, 0.4997, 0.558], ["C", 0.9955, 0.8328, 0.5569], ["C", 0.9932, 0.3327, 0.558], ["Si", 0.1662, 0.6662, 0.5172], ["Si", 0.3314, 0.0002, 0.5176], ["Si", 0.166, 0.1678, 0.5181], ["Si", 0.3322, 0.4994, 0.5184], ["Si", 0.5007, 0.833, 0.5173], ["Si", 0.5, 0.3336, 0.5175], ["Si", 0.6652, 0.6661, 0.5183], ["Si", 0.8323, 0.0002, 0.5186], ["Si", 0.6665, 0.1667, 0.518], ["Si", 0.8325, 0.4997, 0.5183], ["Si", 0.9991, 0.8332, 0.5177], ["Si", 0.9987, 0.3329, 0.5185], ["C", 0.1667, 0.5, 0.5049], ["C", 0.3333, 0.8333, 0.5049], ["C", 0.1667, 1.0, 0.5049], ["C", 0.3333, 0.3333, 0.5049], ["C", 0.5, 0.6667, 0.5049], ["C", 0.5, 0.1667, 0.5049], ["C", 0.6667, 0.5, 0.5049], ["C", 0.8333, 0.8333, 0.5049], ["C", 0.6667, 1.0, 0.5049], ["C", 0.8333, 0.3333, 0.5049], ["C", 0.0, 0.6667, 0.5049], ["C", 0.0, 0.1667, 0.5049], ["Si", 0.1667, 0.5, 0.4655], ["Si", 0.3333, 0.8333, 0.4655], ["Si", 0.1667, 1.0, 0.4655], ["Si", 0.3333, 0.3333, 0.4655], ["Si", 0.5, 0.6667, 0.4655], ["Si", 0.5, 0.1667, 0.4655], ["Si", 0.6667, 0.5, 0.4655], ["Si", 0.8333, 0.8333, 0.4655], ["Si", 0.6667, 1.0, 0.4655], ["Si", 0.8333, 0.3333, 0.4655], ["Si", 0.0, 0.6667, 0.4655], ["Si", 0.0, 0.1667, 0.4655], ["C", 0.1667, 0.6667, 0.4523], ["C", 0.3333, 0.0, 0.4523], ["C", 0.1667, 0.1667, 0.4523], ["C", 0.3333, 0.5, 0.4523], ["C", 0.5, 0.8333, 0.4523], ["C", 0.5, 0.3333, 0.4523], ["C", 0.6667, 0.6667, 0.4523], ["C", 0.8333, 0.0, 0.4523], ["C", 0.6667, 0.1667, 0.4523], ["C", 0.8333, 0.5, 0.4523], ["C", 0.0, 0.8333, 0.4523], ["C", 0.0, 0.3333, 0.4523], ["Si", 0.1667, 0.6667, 0.4131], ["Si", 0.3333, 0.0, 0.4131], ["Si", 0.1667, 0.1667, 0.4131], ["Si", 0.3333, 0.5, 0.4131], ["Si", 0.5, 0.8333, 0.4131], ["Si", 0.5, 0.3333, 0.4131], ["Si", 0.6667, 0.6667, 0.4131], ["Si", 0.8333, 0.0, 0.4131], ["Si", 0.6667, 0.1667, 0.4131], ["Si", 0.8333, 0.5, 0.4131], ["Si", 0.0, 0.8333, 0.4131], ["Si", 0.0, 0.3333, 0.4131], ["C", 1.0, 0.5, 0.4001], ["C", 0.1667, 0.8333, 0.4001], ["C", 0.0, 0.0, 0.4001], ["C", 0.1667, 0.3333, 0.4001], ["C", 0.3333, 0.6667, 0.4001], ["C", 0.3333, 0.1667, 0.4001], ["C", 0.5, 0.5, 0.4001], ["C", 0.6667, 0.8333, 0.4001], ["C", 0.5, 1.0, 0.4001], ["C", 0.6667, 0.3333, 0.4001], ["C", 0.8333, 0.6667, 0.4001], ["C", 0.8333, 0.1667, 0.4001], ["Si", 1.0, 0.5, 0.3607], ["Si", 0.1667, 0.8333, 0.3607], ["Si", 0.0, 0.0, 0.3607], ["Si", 0.1667, 0.3333, 0.3607], ["Si", 0.3333, 0.6667, 0.3607], ["Si", 0.3333, 0.1667, 0.3607], ["Si", 0.5, 0.5, 0.3607], ["Si", 0.6667, 0.8333, 0.3607], ["Si", 0.5, 1.0, 0.3607], ["Si", 0.6667, 0.3333, 0.3607], ["Si", 0.8333, 0.6667, 0.3607], ["Si", 0.8333, 0.1667, 0.3607], ["C", 0.1667, 0.6667, 0.3476], ["C", 0.3333, 0.0, 0.3476], ["C", 0.1667, 0.1667, 0.3476], ["C", 0.3333, 0.5, 0.3476], ["C", 0.5, 0.8333, 0.3476], ["C", 0.5, 0.3333, 0.3476], ["C", 0.6667, 0.6667, 0.3476], ["C", 0.8333, 0.0, 0.3476], ["C", 0.6667, 0.1667, 0.3476], ["C", 0.8333, 0.5, 0.3476], ["C", 0.0, 0.8333, 0.3476], ["C", 0.0, 0.3333, 0.3476], ["H", 0.1667, 0.6667, 0.3253], ["H", 0.3333, 0.0, 0.3253], ["H", 0.1667, 0.1667, 0.3253], ["H", 0.3333, 0.5, 0.3253], ["H", 0.5, 0.8333, 0.3253], ["H", 0.5, 0.3333, 0.3253], ["H", 0.6667, 0.6667, 0.3253], ["H", 0.8333, 0.0, 0.3253], ["H", 0.6667, 0.1667, 0.3253], ["H", 0.8333, 0.5, 0.3253], ["H", 0.0, 0.8333, 0.3253], ["H", 0.0, 0.3333, 0.3253], ["Si", 0.0111, 0.5037, 0.9977], ["Si", 0.1604, 0.8359, 0.9971], ["Si", 0.995, 0.0018, 0.0013], ["Si", 0.1712, 0.3315, 0.0007], ["Si", 0.3299, 0.6685, 0.0003], ["Si", 0.3317, 0.17, 0.0017], ["Si", 0.5018, 0.5023, 0.0015], ["Si", 0.662, 0.8337, 0.0017], ["Si", 0.5021, 0.0063, 0.0], ["Si", 0.6671, 0.329, 0.0006], ["Si", 0.8237, 0.6612, 0.9996], ["Si", 0.8367, 0.1654, 0.0012], ["C", 0.1657, 0.6725, 0.0126], ["C", 0.3309, 0.0007, 0.0118], ["C", 0.164, 0.1646, 0.0145], ["C", 0.3337, 0.5014, 0.0132], ["C", 0.4963, 0.8359, 0.0129], ["C", 0.5021, 0.3346, 0.0137], ["C", 0.6646, 0.6684, 0.0144], ["C", 0.83, 0.9985, 0.0147], ["C", 0.6701, 0.1667, 0.0139], ["C", 0.8369, 0.4988, 0.0111], ["C", 0.994, 0.8319, 0.0115], ["C", 0.0039, 0.3346, 0.0122], ["Si", 0.1661, 0.6681, 0.0519], ["Si", 0.3324, 0.9992, 0.0519], ["Si", 0.166, 0.1663, 0.0532], ["Si", 0.3333, 0.5002, 0.0525], ["Si", 0.4989, 0.8339, 0.0524], ["Si", 0.5006, 0.3336, 0.0528], ["Si", 0.6666, 0.6671, 0.053], ["Si", 0.8327, 0.9996, 0.0532], ["Si", 0.6674, 0.1666, 0.0528], ["Si", 0.8347, 0.4999, 0.0516], ["Si", 0.999, 0.8327, 0.0518], ["Si", 0.0008, 0.3341, 0.0521], ["C", 0.1667, 0.5, 0.0654], ["C", 0.3333, 0.8333, 0.0654], ["C", 0.1667, 1.0, 0.0654], ["C", 0.3333, 0.3333, 0.0654], ["C", 0.5, 0.6667, 0.0654], ["C", 0.5, 0.1667, 0.0654], ["C", 0.6667, 0.5, 0.0654], ["C", 0.8333, 0.8333, 0.0654], ["C", 0.6667, 1.0, 0.0654], ["C", 0.8333, 0.3333, 0.0654], ["C", 0.0, 0.6667, 0.0654], ["C", 0.0, 0.1667, 0.0654], ["Si", 0.1667, 0.5, 0.1048], ["Si", 0.3333, 0.8333, 0.1048], ["Si", 0.1667, 1.0, 0.1048], ["Si", 0.3333, 0.3333, 0.1048], ["Si", 0.5, 0.6667, 0.1048], ["Si", 0.5, 0.1667, 0.1048], ["Si", 0.6667, 0.5, 0.1048], ["Si", 0.8333, 0.8333, 0.1048], ["Si", 0.6667, 1.0, 0.1048], ["Si", 0.8333, 0.3333, 0.1048], ["Si", 0.0, 0.6667, 0.1048], ["Si", 0.0, 0.1667, 0.1048], ["C", 0.1667, 0.6667, 0.1179], ["C", 0.3333, 0.0, 0.1179], ["C", 0.1667, 0.1667, 0.1179], ["C", 0.3333, 0.5, 0.1179], ["C", 0.5, 0.8333, 0.1179], ["C", 0.5, 0.3333, 0.1179], ["C", 0.6667, 0.6667, 0.1179], ["C", 0.8333, 0.0, 0.1179], ["C", 0.6667, 0.1667, 0.1179], ["C", 0.8333, 0.5, 0.1179], ["C", 0.0, 0.8333, 0.1179], ["C", 0.0, 0.3333, 0.1179], ["Si", 0.1667, 0.6667, 0.1572], ["Si", 0.3333, 0.0, 0.1572], ["Si", 0.1667, 0.1667, 0.1572], ["Si", 0.3333, 0.5, 0.1572], ["Si", 0.5, 0.8333, 0.1572], ["Si", 0.5, 0.3333, 0.1572], ["Si", 0.6667, 0.6667, 0.1572], ["Si", 0.8333, 0.0, 0.1572], ["Si", 0.6667, 0.1667, 0.1572], ["Si", 0.8333, 0.5, 0.1572], ["Si", 0.0, 0.8333, 0.1572], ["Si", 0.0, 0.3333, 0.1572], ["C", 1.0, 0.5, 0.1702], ["C", 0.1667, 0.8333, 0.1702], ["C", 0.0, 0.0, 0.1702], ["C", 0.1667, 0.3333, 0.1702], ["C", 0.3333, 0.6667, 0.1702], ["C", 0.3333, 0.1667, 0.1702], ["C", 0.5, 0.5, 0.1702], ["C", 0.6667, 0.8333, 0.1702], ["C", 0.5, 1.0, 0.1702], ["C", 0.6667, 0.3333, 0.1702], ["C", 0.8333, 0.6667, 0.1702], ["C", 0.8333, 0.1667, 0.1702], ["Si", 1.0, 0.5, 0.2096], ["Si", 0.1667, 0.8333, 0.2096], ["Si", 0.0, 0.0, 0.2096], ["Si", 0.1667, 0.3333, 0.2096], ["Si", 0.3333, 0.6667, 0.2096], ["Si", 0.3333, 0.1667, 0.2096], ["Si", 0.5, 0.5, 0.2096], ["Si", 0.6667, 0.8333, 0.2096], ["Si", 0.5, 1.0, 0.2096], ["Si", 0.6667, 0.3333, 0.2096], ["Si", 0.8333, 0.6667, 0.2096], ["Si", 0.8333, 0.1667, 0.2096], ["C", 0.1667, 0.6667, 0.2227], ["C", 0.3333, 0.0, 0.2227], ["C", 0.1667, 0.1667, 0.2227], ["C", 0.3333, 0.5, 0.2227], ["C", 0.5, 0.8333, 0.2227], ["C", 0.5, 0.3333, 0.2227], ["C", 0.6667, 0.6667, 0.2227], ["C", 0.8333, 0.0, 0.2227], ["C", 0.6667, 0.1667, 0.2227], ["C", 0.8333, 0.5, 0.2227], ["C", 0.0, 0.8333, 0.2227], ["C", 0.0, 0.3333, 0.2227], ["H", 0.1667, 0.6667, 0.245], ["H", 0.3333, 0.0, 0.245], ["H", 0.1667, 0.1667, 0.245], ["H", 0.3333, 0.5, 0.245], ["H", 0.5, 0.8333, 0.245], ["H", 0.5, 0.3333, 0.245], ["H", 0.6667, 0.6667, 0.245], ["H", 0.8333, 0.0, 0.245], ["H", 0.6667, 0.1667, 0.245], ["H", 0.8333, 0.5, 0.245], ["H", 0.0, 0.8333, 0.245], ["H", 0.0, 0.3333, 0.245], ["O", 0.1376, 0.7949, 0.6032], ["O", 0.074, 0.0854, 0.7639], ["O", 0.1275, 0.6307, 0.7682], ["O", 0.9767, 0.8032, 0.9244], ["O", 0.505, 0.8601, 0.6381], ["Y", 0.3154, 0.6288, 0.7441], ["B", 0.039, 0.5134, 0.7797], ["B", 0.6659, 0.8609, 0.9402], ["O", 0.9939, 0.102, 0.6471], ["O", 0.6455, 0.3154, 0.6042], ["O", 0.1717, 0.6953, 0.7099], ["O", 0.8059, 0.973, 0.9321], ["B", 0.3544, 0.909, 0.8224], ["B", 0.2597, 0.254, 0.9538], ["O", 0.5384, 0.2334, 0.7988], ["Y", 0.8155, 0.4921, 0.6777], ["O", 0.4097, 0.1732, 0.8991], ["B", 0.1201, 0.1792, 0.6628], ["O", 0.2099, 0.1259, 0.6675], ["O", 0.4784, 0.6928, 0.7126], ["O", 0.2707, 0.2528, 0.9251], ["O", 0.3483, 0.4695, 0.8641], ["O", 0.4771, 0.4636, 0.6045], ["Y", 0.7853, 0.7663, 0.9013], ["O", 0.1692, 0.3217, 0.8292], ["O", 0.3067, 0.3491, 0.7079], ["O", 0.0534, 0.5091, 0.9645], ["O", 0.3228, 0.188, 0.968], ["O", 0.7712, 0.5697, 0.7692], ["O", 0.5166, 0.5071, 0.9673], ["B", 0.048, 0.6646, 0.6158], ["B", 0.1264, 0.5645, 0.6963], ["B", 0.9702, 0.986, 0.6302], ["B", 0.457, 0.3887, 0.7037], ["O", 0.7345, 0.9463, 0.7138], ["B", 0.3512, 0.1769, 0.657], ["O", 0.1996, 0.9337, 0.7175], ["O", 0.7804, 0.6326, 0.9666], ["B", 0.7273, 0.0068, 0.7384], ["O", 0.5512, 0.5279, 0.6955], ["O", 0.5359, 0.523, 0.83], ["B", 0.6119, 0.8228, 0.6332], ["O", 0.1933, 0.3202, 0.9666], ["B", 0.5909, 0.1709, 0.9526], ["Y", 0.5623, 0.445, 0.7919], ["O", 0.7509, 0.6304, 0.6527], ["B", 0.8645, 0.6989, 0.6319], ["O", 0.4718, 0.9841, 0.8937], ["B", 0.8732, 0.9807, 0.8432], ["O", 0.9501, 0.3924, 0.7904], ["O", 0.8441, 0.5165, 0.723], ["B", 0.4925, 0.1093, 0.905], ["B", 0.4691, 0.6012, 0.6932], ["O", 0.1445, 0.3408, 0.6058], ["B", 0.4049, 0.9097, 0.8703], ["O", 0.8194, 0.7968, 0.691], ["B", 0.1016, 0.8775, 0.9375], ["Y", 0.0291, 0.2332, 0.7933], ["O", 0.5833, 0.7761, 0.92], ["B", 0.4618, 0.1102, 0.7862], ["O", 0.9744, 0.6613, 0.6392], ["O", 0.3539, 0.3021, 0.7702], ["O", 0.4167, 0.3184, 0.6455], ["O", 0.5198, 0.038, 0.9662], ["B", 0.2937, 0.1379, 0.9159], ["O", 0.3355, 0.7603, 0.8707], ["O", 0.345, 0.7039, 0.6031], ["B", 0.945, 0.009, 0.752], ["B", 0.4791, 0.9996, 0.7439], ["O", 0.0068, 0.0051, 0.6035], ["B", 0.499, 0.5401, 0.8552], ["O", 0.4441, 0.0961, 0.7561], ["O", 0.2667, 0.7613, 0.8237], ["O", 0.0369, 0.516, 0.6744], ["O", 0.0181, 0.5306, 0.6046], ["O", 0.8177, 0.1736, 0.6067], ["B", 0.8095, 0.5467, 0.746], ["O", 0.4441, 0.5531, 0.7702], ["O", 0.9807, 0.019, 0.9672], ["B", 0.2442, 0.4186, 0.6901], ["O", 0.2134, 0.5318, 0.9255], ["B", 0.2612, 0.6846, 0.847], ["O", 0.1867, 0.539, 0.8458], ["O", 0.648, 0.8318, 0.9681], ["O", 0.6192, 0.0322, 0.746], ["O", 0.3534, 0.5348, 0.6744], ["O", 0.9082, 0.8521, 0.6422], ["B", 0.4152, 0.3303, 0.6174], ["B", 0.8831, 0.0516, 0.9552], ["Y", 0.9929, 0.3376, 0.638], ["O", 0.5871, 0.6203, 0.8762], ["O", 0.8757, 0.0466, 0.8215], ["O", 0.8702, 0.9142, 0.8652], ["O", 0.6373, 0.5579, 0.9251], ["B", 0.6487, 0.563, 0.9526], ["O", 0.1302, 0.3049, 0.6721], ["B", 0.2307, 0.4362, 0.8454], ["O", 0.3151, 0.6579, 0.9667], ["Y", 0.4134, 0.5446, 0.9107], ["O", 0.7852, 0.3001, 0.658], ["O", 0.6648, 0.8014, 0.6566], ["Y", 0.608, 0.1498, 0.6339], ["B", 0.771, 0.767, 0.6636], ["O", 0.658, 0.8264, 0.6061], ["O", 0.6536, 0.3012, 0.9668], ["O", 0.1738, 0.4777, 0.7089], ["B", 0.3268, 0.415, 0.7683], ["O", 0.1414, 0.8402, 0.9634], ["O", 0.4648, 0.968, 0.6011], ["B", 0.2408, 0.8379, 0.7189], ["O", 0.3412, 0.1982, 0.6031], ["O", 0.4168, 0.1006, 0.6573], ["B", 0.1899, 0.5637, 0.9508], ["O", 0.4891, 0.2879, 0.7106], ["Y", 0.2787, 0.1489, 0.7337], ["B", 0.4284, 0.8379, 0.614], ["O", 0.2139, 0.0019, 0.9251], ["O", 0.9101, 0.8991, 0.7336], ["O", 0.8263, 0.6734, 0.6038], ["O", 0.8449, 0.1448, 0.9671], ["O", 0.1927, 0.3983, 0.7646], ["O", 0.3746, 0.8708, 0.7329], ["O", 0.3822, 0.9715, 0.7972], ["B", 0.8162, 0.8779, 0.7121], ["O", 0.5984, 0.175, 0.9246], ["O", 0.8405, 0.0514, 0.7574], ["O", 0.4134, 0.9845, 0.8466]]}, "structure_after_r2scan": {"lattice_angstrom": [[9.228, 5.328, 0.0], [-9.228, 5.328, 0.0], [0.0, 0.0, 48.056]], "sites_fractional": [["Si", 0.0032, 0.5023, 0.5692], ["Si", 0.1626, 0.8283, 0.569], ["Si", 0.0024, 0.002, 0.5694], ["Si", 0.1644, 0.3353, 0.5721], ["Si", 0.3355, 0.6711, 0.5691], ["Si", 0.3343, 0.1724, 0.5692], ["Si", 0.4967, 0.4934, 0.5706], ["Si", 0.6672, 0.8319, 0.5713], ["Si", 0.4964, 0.9977, 0.5677], ["Si", 0.6641, 0.3312, 0.5708], ["Si", 0.8323, 0.6666, 0.5703], ["Si", 0.8326, 0.1683, 0.5727], ["C", 0.1683, 0.6667, 0.5558], ["C", 0.3291, 0.9996, 0.5577], ["C", 0.1663, 0.1695, 0.5571], ["C", 0.3331, 0.5015, 0.5582], ["C", 0.503, 0.834, 0.5563], ["C", 0.5012, 0.3335, 0.5558], ["C", 0.664, 0.6644, 0.5583], ["C", 0.8329, 0.0003, 0.5587], ["C", 0.6656, 0.1647, 0.5575], ["C", 0.8338, 0.5001, 0.5578], ["C", 0.9989, 0.8334, 0.5569], ["C", 0.9979, 0.3333, 0.5579], ["Si", 0.1669, 0.6662, 0.5172], ["Si", 0.3321, 0.0001, 0.5178], ["Si", 0.1667, 0.1677, 0.518], ["Si", 0.333, 0.5, 0.5184], ["Si", 0.5013, 0.8332, 0.5175], ["Si", 0.5004, 0.3336, 0.5175], ["Si", 0.6658, 0.666, 0.5184], ["Si", 0.8328, 0.0002, 0.5186], ["Si", 0.667, 0.1665, 0.5181], ["Si", 0.8331, 0.4996, 0.5182], ["Si", 0.9997, 0.8332, 0.5177], ["Si", 0.9993, 0.3329, 0.5184], ["C", 0.1667, 0.5, 0.5049], ["C", 0.3333, 0.8333, 0.5049], ["C", 0.1667, 1.0, 0.5049], ["C", 0.3333, 0.3333, 0.5049], ["C", 0.5, 0.6667, 0.5049], ["C", 0.5, 0.1667, 0.5049], ["C", 0.6667, 0.5, 0.5049], ["C", 0.8333, 0.8333, 0.5049], ["C", 0.6667, 1.0, 0.5049], ["C", 0.8333, 0.3333, 0.5049], ["C", 0.0, 0.6667, 0.5049], ["C", 0.0, 0.1667, 0.5049], ["Si", 0.1667, 0.5, 0.4655], ["Si", 0.3333, 0.8333, 0.4655], ["Si", 0.1667, 1.0, 0.4655], ["Si", 0.3333, 0.3333, 0.4655], ["Si", 0.5, 0.6667, 0.4655], ["Si", 0.5, 0.1667, 0.4655], ["Si", 0.6667, 0.5, 0.4655], ["Si", 0.8333, 0.8333, 0.4655], ["Si", 0.6667, 1.0, 0.4655], ["Si", 0.8333, 0.3333, 0.4655], ["Si", 0.0, 0.6667, 0.4655], ["Si", 0.0, 0.1667, 0.4655], ["C", 0.1667, 0.6667, 0.4523], ["C", 0.3333, 0.0, 0.4523], ["C", 0.1667, 0.1667, 0.4523], ["C", 0.3333, 0.5, 0.4523], ["C", 0.5, 0.8333, 0.4523], ["C", 0.5, 0.3333, 0.4523], ["C", 0.6667, 0.6667, 0.4523], ["C", 0.8333, 0.0, 0.4523], ["C", 0.6667, 0.1667, 0.4523], ["C", 0.8333, 0.5, 0.4523], ["C", 0.0, 0.8333, 0.4523], ["C", 0.0, 0.3333, 0.4523], ["Si", 0.1667, 0.6667, 0.4131], ["Si", 0.3333, 0.0, 0.4131], ["Si", 0.1667, 0.1667, 0.4131], ["Si", 0.3333, 0.5, 0.4131], ["Si", 0.5, 0.8333, 0.4131], ["Si", 0.5, 0.3333, 0.4131], ["Si", 0.6667, 0.6667, 0.4131], ["Si", 0.8333, 0.0, 0.4131], ["Si", 0.6667, 0.1667, 0.4131], ["Si", 0.8333, 0.5, 0.4131], ["Si", 0.0, 0.8333, 0.4131], ["Si", 0.0, 0.3333, 0.4131], ["C", 1.0, 0.5, 0.4001], ["C", 0.1667, 0.8333, 0.4001], ["C", 0.0, 0.0, 0.4001], ["C", 0.1667, 0.3333, 0.4001], ["C", 0.3333, 0.6667, 0.4001], ["C", 0.3333, 0.1667, 0.4001], ["C", 0.5, 0.5, 0.4001], ["C", 0.6667, 0.8333, 0.4001], ["C", 0.5, 1.0, 0.4001], ["C", 0.6667, 0.3333, 0.4001], ["C", 0.8333, 0.6667, 0.4001], ["C", 0.8333, 0.1667, 0.4001], ["Si", 1.0, 0.5, 0.3607], ["Si", 0.1667, 0.8333, 0.3607], ["Si", 0.0, 0.0, 0.3607], ["Si", 0.1667, 0.3333, 0.3607], ["Si", 0.3333, 0.6667, 0.3607], ["Si", 0.3333, 0.1667, 0.3607], ["Si", 0.5, 0.5, 0.3607], ["Si", 0.6667, 0.8333, 0.3607], ["Si", 0.5, 1.0, 0.3607], ["Si", 0.6667, 0.3333, 0.3607], ["Si", 0.8333, 0.6667, 0.3607], ["Si", 0.8333, 0.1667, 0.3607], ["C", 0.1667, 0.6667, 0.3476], ["C", 0.3333, 0.0, 0.3476], ["C", 0.1667, 0.1667, 0.3476], ["C", 0.3333, 0.5, 0.3476], ["C", 0.5, 0.8333, 0.3476], ["C", 0.5, 0.3333, 0.3476], ["C", 0.6667, 0.6667, 0.3476], ["C", 0.8333, 0.0, 0.3476], ["C", 0.6667, 0.1667, 0.3476], ["C", 0.8333, 0.5, 0.3476], ["C", 0.0, 0.8333, 0.3476], ["C", 0.0, 0.3333, 0.3476], ["H", 0.1667, 0.6667, 0.3253], ["H", 0.3333, 0.0, 0.3253], ["H", 0.1667, 0.1667, 0.3253], ["H", 0.3333, 0.5, 0.3253], ["H", 0.5, 0.8333, 0.3253], ["H", 0.5, 0.3333, 0.3253], ["H", 0.6667, 0.6667, 0.3253], ["H", 0.8333, 0.0, 0.3253], ["H", 0.6667, 0.1667, 0.3253], ["H", 0.8333, 0.5, 0.3253], ["H", 0.0, 0.8333, 0.3253], ["H", 0.0, 0.3333, 0.3253], ["Si", 0.0128, 0.5025, 0.9972], ["Si", 0.1623, 0.8346, 0.9974], ["Si", 0.9964, 0.0007, 0.0013], ["Si", 0.172, 0.3302, 0.0004], ["Si", 0.3314, 0.6676, 0.0002], ["Si", 0.3324, 0.1683, 0.0018], ["Si", 0.502, 0.5009, 0.0014], ["Si", 0.6628, 0.8323, 0.0015], ["Si", 0.502, 0.0038, 0.0003], ["Si", 0.6668, 0.3265, 0.9998], ["Si", 0.8246, 0.66, 0.9995], ["Si", 0.8371, 0.1639, 0.0009], ["C", 0.1666, 0.671, 0.0126], ["C", 0.3316, 0.9995, 0.012], ["C", 0.1649, 0.1637, 0.0145], ["C", 0.3343, 0.5004, 0.0131], ["C", 0.4974, 0.8344, 0.0129], ["C", 0.5029, 0.3333, 0.0135], ["C", 0.6653, 0.6673, 0.0142], ["C", 0.8307, 0.9972, 0.0145], ["C", 0.6708, 0.1655, 0.0138], ["C", 0.8374, 0.4971, 0.0105], ["C", 0.9949, 0.8307, 0.0114], ["C", 0.0043, 0.3332, 0.0119], ["Si", 0.1662, 0.6678, 0.0518], ["Si", 0.3325, 0.9991, 0.052], ["Si", 0.166, 0.166, 0.0531], ["Si", 0.3334, 0.5, 0.0524], ["Si", 0.4991, 0.8336, 0.0524], ["Si", 0.5009, 0.3334, 0.0526], ["Si", 0.6666, 0.667, 0.0529], ["Si", 0.8326, 0.9992, 0.0531], ["Si", 0.6677, 0.1665, 0.0526], ["Si", 0.8348, 0.4993, 0.0513], ["Si", 0.9989, 0.8324, 0.0517], ["Si", 0.0009, 0.3337, 0.0519], ["C", 0.1667, 0.5, 0.0654], ["C", 0.3333, 0.8333, 0.0654], ["C", 0.1667, 1.0, 0.0654], ["C", 0.3333, 0.3333, 0.0654], ["C", 0.5, 0.6667, 0.0654], ["C", 0.5, 0.1667, 0.0654], ["C", 0.6667, 0.5, 0.0654], ["C", 0.8333, 0.8333, 0.0654], ["C", 0.6667, 1.0, 0.0654], ["C", 0.8333, 0.3333, 0.0654], ["C", 0.0, 0.6667, 0.0654], ["C", 0.0, 0.1667, 0.0654], ["Si", 0.1667, 0.5, 0.1048], ["Si", 0.3333, 0.8333, 0.1048], ["Si", 0.1667, 1.0, 0.1048], ["Si", 0.3333, 0.3333, 0.1048], ["Si", 0.5, 0.6667, 0.1048], ["Si", 0.5, 0.1667, 0.1048], ["Si", 0.6667, 0.5, 0.1048], ["Si", 0.8333, 0.8333, 0.1048], ["Si", 0.6667, 1.0, 0.1048], ["Si", 0.8333, 0.3333, 0.1048], ["Si", 0.0, 0.6667, 0.1048], ["Si", 0.0, 0.1667, 0.1048], ["C", 0.1667, 0.6667, 0.1179], ["C", 0.3333, 0.0, 0.1179], ["C", 0.1667, 0.1667, 0.1179], ["C", 0.3333, 0.5, 0.1179], ["C", 0.5, 0.8333, 0.1179], ["C", 0.5, 0.3333, 0.1179], ["C", 0.6667, 0.6667, 0.1179], ["C", 0.8333, 0.0, 0.1179], ["C", 0.6667, 0.1667, 0.1179], ["C", 0.8333, 0.5, 0.1179], ["C", 0.0, 0.8333, 0.1179], ["C", 0.0, 0.3333, 0.1179], ["Si", 0.1667, 0.6667, 0.1572], ["Si", 0.3333, 0.0, 0.1572], ["Si", 0.1667, 0.1667, 0.1572], ["Si", 0.3333, 0.5, 0.1572], ["Si", 0.5, 0.8333, 0.1572], ["Si", 0.5, 0.3333, 0.1572], ["Si", 0.6667, 0.6667, 0.1572], ["Si", 0.8333, 0.0, 0.1572], ["Si", 0.6667, 0.1667, 0.1572], ["Si", 0.8333, 0.5, 0.1572], ["Si", 0.0, 0.8333, 0.1572], ["Si", 0.0, 0.3333, 0.1572], ["C", 1.0, 0.5, 0.1702], ["C", 0.1667, 0.8333, 0.1702], ["C", 0.0, 0.0, 0.1702], ["C", 0.1667, 0.3333, 0.1702], ["C", 0.3333, 0.6667, 0.1702], ["C", 0.3333, 0.1667, 0.1702], ["C", 0.5, 0.5, 0.1702], ["C", 0.6667, 0.8333, 0.1702], ["C", 0.5, 1.0, 0.1702], ["C", 0.6667, 0.3333, 0.1702], ["C", 0.8333, 0.6667, 0.1702], ["C", 0.8333, 0.1667, 0.1702], ["Si", 1.0, 0.5, 0.2096], ["Si", 0.1667, 0.8333, 0.2096], ["Si", 0.0, 0.0, 0.2096], ["Si", 0.1667, 0.3333, 0.2096], ["Si", 0.3333, 0.6667, 0.2096], ["Si", 0.3333, 0.1667, 0.2096], ["Si", 0.5, 0.5, 0.2096], ["Si", 0.6667, 0.8333, 0.2096], ["Si", 0.5, 1.0, 0.2096], ["Si", 0.6667, 0.3333, 0.2096], ["Si", 0.8333, 0.6667, 0.2096], ["Si", 0.8333, 0.1667, 0.2096], ["C", 0.1667, 0.6667, 0.2227], ["C", 0.3333, 0.0, 0.2227], ["C", 0.1667, 0.1667, 0.2227], ["C", 0.3333, 0.5, 0.2227], ["C", 0.5, 0.8333, 0.2227], ["C", 0.5, 0.3333, 0.2227], ["C", 0.6667, 0.6667, 0.2227], ["C", 0.8333, 0.0, 0.2227], ["C", 0.6667, 0.1667, 0.2227], ["C", 0.8333, 0.5, 0.2227], ["C", 0.0, 0.8333, 0.2227], ["C", 0.0, 0.3333, 0.2227], ["H", 0.1667, 0.6667, 0.245], ["H", 0.3333, 0.0, 0.245], ["H", 0.1667, 0.1667, 0.245], ["H", 0.3333, 0.5, 0.245], ["H", 0.5, 0.8333, 0.245], ["H", 0.5, 0.3333, 0.245], ["H", 0.6667, 0.6667, 0.245], ["H", 0.8333, 0.0, 0.245], ["H", 0.6667, 0.1667, 0.245], ["H", 0.8333, 0.5, 0.245], ["H", 0.0, 0.8333, 0.245], ["H", 0.0, 0.3333, 0.245], ["O", 0.1431, 0.7948, 0.603], ["O", 0.0936, 0.0708, 0.7673], ["O", 0.1812, 0.6333, 0.7716], ["O", 0.9835, 0.7936, 0.9247], ["O", 0.5159, 0.8556, 0.6386], ["Y", 0.3576, 0.6149, 0.746], ["B", 0.0869, 0.5162, 0.7824], ["B", 0.6693, 0.8589, 0.94], ["O", 0.0142, 0.1036, 0.6476], ["O", 0.6521, 0.3186, 0.6039], ["O", 0.2192, 0.6882, 0.7117], ["O", 0.8094, 0.9704, 0.9319], ["B", 0.5281, 0.927, 0.8207], ["B", 0.2641, 0.2543, 0.9539], ["O", 0.6234, 0.2501, 0.797], ["Y", 0.8595, 0.5118, 0.6775], ["O", 0.4106, 0.1634, 0.8992], ["B", 0.1466, 0.1749, 0.662], ["O", 0.2293, 0.1125, 0.664], ["O", 0.5309, 0.6722, 0.7168], ["O", 0.2809, 0.256, 0.9252], ["O", 0.3732, 0.4452, 0.8651], ["O", 0.4837, 0.4629, 0.6043], ["Y", 0.7957, 0.7638, 0.9027], ["O", 0.1786, 0.2962, 0.833], ["O", 0.3343, 0.3246, 0.7102], ["O", 0.0589, 0.508, 0.9641], ["O", 0.3241, 0.1858, 0.9681], ["O", 0.814, 0.5712, 0.7686], ["O", 0.5165, 0.5042, 0.9671], ["B", 0.0589, 0.6635, 0.6154], ["B", 0.1701, 0.5593, 0.697], ["B", 0.9856, 0.9872, 0.6302], ["B", 0.4841, 0.3603, 0.7104], ["O", 0.7739, 0.958, 0.7112], ["B", 0.3755, 0.1737, 0.6562], ["O", 0.2391, 0.9195, 0.7235], ["O", 0.7807, 0.6315, 0.9664], ["B", 0.7689, 0.024, 0.7352], ["O", 0.588, 0.4941, 0.7003], ["O", 0.5708, 0.4907, 0.8337], ["B", 0.6258, 0.8242, 0.6334], ["O", 0.1963, 0.3195, 0.9664], ["B", 0.5897, 0.162, 0.9524], ["Y", 0.6111, 0.4434, 0.7936], ["O", 0.764, 0.6305, 0.6525], ["B", 0.8755, 0.6966, 0.6315], ["O", 0.4567, 0.9651, 0.8928], ["B", 0.8951, 0.9706, 0.8437], ["O", 0.9915, 0.3956, 0.7922], ["O", 0.8976, 0.5282, 0.7226], ["B", 0.4881, 0.0933, 0.9048], ["B", 0.5154, 0.5773, 0.6974], ["O", 0.1571, 0.3427, 0.6053], ["B", 0.4586, 0.9021, 0.8686], ["O", 0.8419, 0.7929, 0.6905], ["B", 0.1067, 0.8745, 0.9381], ["Y", 0.0525, 0.224, 0.7956], ["O", 0.5868, 0.7738, 0.9198], ["B", 0.571, 0.1199, 0.7876], ["O", 0.9871, 0.6592, 0.6393], ["O", 0.3837, 0.2865, 0.7789], ["O", 0.4392, 0.3148, 0.6448], ["O", 0.5178, 0.0315, 0.9664], ["B", 0.2979, 0.1369, 0.9163], ["O", 0.3867, 0.7521, 0.8659], ["O", 0.3514, 0.7083, 0.6033], ["B", 0.9732, 0.0091, 0.752], ["B", 0.5209, 0.995, 0.7451], ["O", 0.0137, 0.008, 0.6032], ["B", 0.527, 0.5222, 0.857], ["O", 0.4753, 0.0648, 0.7634], ["O", 0.4517, 0.7788, 0.8177], ["O", 0.0837, 0.5211, 0.6745], ["O", 0.0276, 0.5296, 0.6043], ["O", 0.8309, 0.1772, 0.6067], ["B", 0.8561, 0.552, 0.7454], ["O", 0.4816, 0.5373, 0.7728], ["O", 0.9834, 0.0184, 0.9671], ["B", 0.2848, 0.4046, 0.6918], ["O", 0.2231, 0.5323, 0.9253], ["B", 0.3733, 0.692, 0.8395], ["O", 0.2798, 0.5505, 0.8341], ["O", 0.6495, 0.8301, 0.9678], ["O", 0.6655, 0.0598, 0.7404], ["O", 0.4043, 0.5206, 0.6779], ["O", 0.9268, 0.8527, 0.6418], ["B", 0.4275, 0.3294, 0.617], ["B", 0.8853, 0.0501, 0.9552], ["Y", 0.0214, 0.3418, 0.6387], ["O", 0.6064, 0.6243, 0.876], ["O", 0.8963, 0.0289, 0.821], ["O", 0.8907, 0.9098, 0.8664], ["O", 0.6387, 0.5529, 0.9252], ["B", 0.6488, 0.5598, 0.9528], ["O", 0.1702, 0.3039, 0.6722], ["B", 0.2711, 0.4227, 0.8437], ["O", 0.3193, 0.6591, 0.9665], ["Y", 0.4222, 0.5433, 0.9103], ["O", 0.8179, 0.319, 0.6573], ["O", 0.6893, 0.8115, 0.6563], ["Y", 0.6374, 0.1646, 0.6338], ["B", 0.7905, 0.7698, 0.663], ["O", 0.6666, 0.8253, 0.606], ["O", 0.6523, 0.2944, 0.9658], ["O", 0.2147, 0.4697, 0.7097], ["B", 0.3612, 0.4005, 0.7737], ["O", 0.148, 0.8397, 0.9637], ["O", 0.4789, 0.9728, 0.6023], ["B", 0.2853, 0.8273, 0.7221], ["O", 0.3463, 0.1979, 0.6029], ["O", 0.449, 0.1055, 0.659], ["B", 0.1962, 0.5636, 0.9505], ["O", 0.5118, 0.2646, 0.7222], ["Y", 0.3071, 0.1249, 0.7436], ["B", 0.44, 0.8404, 0.6146], ["O", 0.2106, 0.0035, 0.9258], ["O", 0.9454, 0.9068, 0.7321], ["O", 0.8369, 0.6713, 0.6037], ["O", 0.846, 0.143, 0.9667], ["O", 0.2291, 0.3863, 0.7679], ["O", 0.4239, 0.8625, 0.7342], ["O", 0.5903, 0.0085, 0.798], ["B", 0.8488, 0.883, 0.7108], ["O", 0.5953, 0.1564, 0.9242], ["O", 0.8752, 0.0606, 0.7553], ["O", 0.5324, 0.9876, 0.8463]]}, "definitions": "The barrier for holes is the channel's valence edge less the insulator's, and that for electrons is the insulator's conduction edge less the channel's. By our own rule, the glass's valence edge passes over one filled level for every 20 anions, which in oxides usually puts it 0.2 to 0.7 eV under the highest, and with nitrogen can put it further. Its conduction edge passes over up to as many empty levels that are spread over fewer than ten atoms.", "run_times": ["r²SCAN and HSE06 on the channel's crystal (8 atoms): 8 s on 16 vCPUs (Intel Xeon).", "melt, quench and vibrations of the glass with PET-MAD, 6 runs (125 atoms): 1,165 to 4,901 s each on 4 vCPUs (AMD EPYC, Intel Xeon).", "r²SCAN relaxation of the glass in the DFT code, 6 runs (125 atoms): 415 to 744 s each on 16 vCPUs (AMD EPYC, Intel Xeon).", "levels of the glass in the DFT code, once with HSE06 and twice with dielectric-dependent PBE0, 6 runs (125 atoms): 225 to 675 s each on 16 vCPUs (AMD EPYC, Intel Xeon).", "melt and quench of the insulator on the channel with PET-MAD, 10 runs (295 atoms): 1,354 to 3,001 s each on 16 vCPUs (AMD EPYC, Intel Xeon).", "r²SCAN relaxation of the stack in the DFT code, 10 runs (391 atoms): 212 to 540 s each on 16 vCPUs (Intel Xeon)."]}